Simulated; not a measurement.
{"reaction": "[VO₂F₂]⁻ + HF + H₂O ⇌ [VOF₃(OH)(H₂O)]⁻", "what": "Exchange of hydroxide, oxide or water for HF, to give V(V) with 3 × fluoride, at a net charge of −1", "ligand": {"name": "fluoride", "as_a_neutral_molecule": "HF", "SMILES_without_its_movable_protons,_and_with_its_donors_numbered": "[F-:1]"}, "about": "An equilibrium in water at 25 °C and infinite dilution, of the sort that decides what wet etches, cleans and polishes dissolve and keep in solution. A complex here has one central atom, and is given in its lowest form found, with whatever number of bound waters that has. Ions and ligands are crossed to fill series, so many of these species would really precipitate, polymerise or react further, or form too slowly to be seen, and none of that is considered.", "series": ["Exchange of hydroxide, oxide or water for HF, to give M(V) with 3 × fluoride, at a net charge of −1", "Exchange of hydroxide, oxide or water for L, with a charge of 0, to give V(V) with 3 × L, at a net charge of −1", "Exchange of hydroxide, oxide or water for HF, to give V(V) with n × fluoride, at a net charge of −1", "Exchange of hydroxide, oxide or water for HF, to give V(V) with 3 × fluoride, at a net charge of q"], "method": {"solvent": "There are two models of the water, both inside a continuum. The fuller one gives each solute 12 explicit outer waters, beyond any that are bound to its centre. The other has no outer waters. The continuum has no hydrogen bonds, and hydrates small or highly charged ions too weakly, so without outer waters a reaction that neutralises charge is often too favourable by many powers of ten.", "structures": "The learned potential OrbMol-v2, with a cheap continuum and corrections from DFT, searched the number of bound waters, the donors, the protons' places, the shape and the conformation. The lowest forms were then relaxed in B3LYP-D4 by PySCF, in C-PCM water with SMD's radii, with def2-SVP on H to F, def2-TZVP on heavier atoms (less the main groups' f functions), and diffuse functions on N, chalcogens and halogens. They were ranked by their free energy in ωB97M-V, the main method, less 8 kJ/mol for each bound water, which is our estimate of its gain from outer waters. The lowest was given outer waters, as were any close second and any likely form with one or two more bound waters, which may last only among outer ones. The lowest of those was then taken, by that method and the potential's vibrations, or by DFT's own where those were in doubt. It's used in every method. The model with no outer waters uses the form from which that cluster was begun, which needn't be its own lowest. Except under its clusters, a species is described below as it is with no outer waters.", "outer_waters": "The learned potential searched about 250 arrangements of the outer waters on that form, and B3LYP-D4 relaxed the whole of the likeliest cluster in which the solute keeps its protons and ligands. Its vibrations are from one-sided differences of DFT's forces, less the potential's estimate of their anharmonic error. A solute X has the chemical potential of X(H₂O)₁₂, less that of (H₂O)₁₂ at a twelfth of the liquid's concentration. One minimum so stands for the liquid's many arrangements. Bound waters may come off as it relaxes, which leaves more than 12 outer ones, and those further ones are subtracted at water's own chemical potential. The solute's conformation isn't searched again among the waters, so it may keep an inner hydrogen bond that they would really open. A free ligand, or an ion with only water's ligands, usually has the mean of two or three independent searches. Any CCSD(T) value with outer waters is ωB97M-V's, plus what CCSD(T) changes in the reaction without them, in which each proton is for this counted as H₃O⁺ less H₂O. There is none if a species has another form among the waters.", "free_energies": "All methods share the terms for nuclear motion: a rigid rotor with B3LYP-D4's unscaled harmonic vibrations, from differences of its forces, with Grimme's free-rotor entropy for modes under about 100 cm⁻¹. Small imaginary wavenumbers, which waters' nearly free turns often give, count as real. The terms include the spin's multiplicity and the symmetry number, which for a complex and its clusters is that of its donors on the nearest ideal polyhedron, halved if it's chiral and its ligand isn't. A linear complex has the whole molecule's, if that is larger. Other forms, conformers and orbital degeneracy aren't counted. Solutes are at 1 mol/L, and water is the pure liquid.", "stand_ins": "So it searched again, with a closed-shell element standing in for the centre, for the forms and outer waters of [VO₂F₂]⁻, and for the forms and outer waters of [VOF₃(OH)(H₂O)]⁻. DFT relaxed both results with the real element, and the second was taken if it was clearly lower or a new form.", "energies": "Final energies are single points by PySCF, in the def2-TZVPD basis with density fitting, in SMD's continuum of water at 25 °C, with SMD18's radii for Br and I and at least 2 Å for each metal. Elements past Kr have def2's scalar-relativistic core potentials, and there is no other relativity, no spin–orbit coupling and no counterpoise correction. The second continuum is C-PCM, with 1.2 times the van der Waals radii (1.32 Å for H, and at least 2.4 Å for metals) and no surface tensions. The values in a vacuum are on the same structures. There most ions with two or more negative charges don't bind their last electrons, which only the basis holds in. CCSD(T) is a composite estimate of its basis limit in a vacuum, with ωB97M-V's solvation energy added: Hartree–Fock in quadruple zeta, MP2's correlation extrapolated from triple and quadruple zeta (both by PySCF), and Psi4's DLPNO-CCSD(T) less its local MP2 in triple zeta, with its normal cut-offs, but for a tight one on pairs and looser ones on triples. The bases are jun-cc-pV(n+d)Z for H, B to F and Al to Cl, cc-pwCVnZ for the d block, and aug-cc-pwCVnZ less its highest diffuse shell for the heavier p block, with core potentials from Cu on. The d block's outer cores and the heavier p block's d shells are correlated, and other cores are frozen. On 14 small reactions of ours, the local approximation was 0.014 eV (0.6% of their mean size) from canonical CCSD(T) on average, and at most 0.04 eV (3%), and bound every complex a little too weakly. The local approximation can err more for a metal's oxo ions than for other species. On seven such reactions it was within 0.04 eV of canonical CCSD(T) for four, and off by 1.0, 2.2 and 2.3 powers of ten for the rest, the last being for HMnO₄'s pKa with no outer waters, which it puts at −2.0 against the canonical −4.3 (about 50% off).", "water": "With outer waters, a water molecule's chemical potential is the step from (H₂O)₁₂ to (H₂O)₁₃, by the means of about 16 searches of each. Without them, it's that of one molecule in the continuum, at 55.34 mol/L.", "properties": "Charges, spins and Wiberg's bond orders are of ωB97M-V's orbitals in SMD, in intrinsic atomic orbitals that are built on the free atoms' Hartree–Fock orbitals. The frontier levels are that calculation's too, where the lowest empty one is often a diffuse state, and the dipole is about the centre of mass.", "tests": "Of 464 species that were searched again with twice the starts, 13 came out over 14 kJ/mol lower with outer waters, which is 2.5 powers of ten in a constant, and 13 as much higher. The largest fall was 25 kJ/mol. Of 925 searches of outer waters on ions that had several, 1 ended over 25 kJ/mol above their middle one, or the lower of two. Such a stray is left out, but wouldn't be noticed in a complex with a ligand, which nearly always has only one. In 189 reactions with no outer waters, ωB97M-V/def2-QZVPPD was 2.9 kJ/mol from the main method on average (4.2% of their free energies' mean size). In 189 reactions with no outer waters, ωB97M-V by Psi4 was 0.9 kJ/mol from the main method on average (1.3% of their free energies' mean size).", "runs": "The runs below include those on rival forms, whose warnings needn't apply to the forms that are used."}, "doubts": ["Some of these results are doubtful; see the notes after them."], "results": [{"model": "with 12 outer waters", "equation": "[VO₂F₂]⁻ + HF + H₂O ⇌ [VOF₃(OH)(H₂O)]⁻", "known_error": "We found too few measured constants of this sort to check it. As a rough guide, this is the check of our binding constants. Against 553 binding constants that were measured, or follow from measured constants, ωB97M-V's values with 12 outer waters were 2.5 powers of ten off on average (50% of their mean size), with a mean error of +1.8.", "scatter": "Independent searches of one solute's outer waters scatter by about 6 kJ/mol, which here is a standard deviation of about 1.5 in the value.", "log₁₀ K of exchange": {"ωB97M-V": 0.7, "PBE0-D3(BJ)": -2.9, "r²SCAN-D4": 0.0}}, {"model": "with no outer waters", "equation": "[VO₂F₂]⁻ + HF + H₂O ⇌ [VOF₃(OH)(H₂O)]⁻", "known_error": "We found too few measured constants of this sort to check it. As a rough guide, this is the check of our binding constants. Against 553 binding constants that were measured, or follow from measured constants, ωB97M-V's values with no outer waters were 9.3 powers of ten off on average (185% of their mean size), with a mean error of +9.3.", "log₁₀ K of exchange": {"ωB97M-V": -1.2, "PBE0-D3(BJ)": -2.5, "r²SCAN-D4": 1.4, "LC-ωPBE-D3(BJ)": -2.8}, "in_another_continuum": {"ωB97M-V in C-PCM": -0.5}}], "free_energy's_parts_kJ_per_mol": {"ωB97M-V energy in a vacuum": -61.0, "ωB97M-V SMD solvation": 2.7, "B3LYP-D4 nuclear motion, with spin and symmetry": 65.3, "total with no outer waters": 7.0, "ωB97M-V change to the model with outer waters": -10.8, "total with 12 outer waters": -3.8}, "species": [{"species": "[VO₂F₂]⁻", "spin": "singlet", "coordination_number": 4, "shape": "tetrahedral", "bonds_to_the_centre": [{"donor": "F", "B3LYP-D4_lengths_Å": [1.796, 1.796], "ωB97M-V_bond_orders": [0.63, 0.63]}, {"donor": "O", "B3LYP-D4_lengths_Å": [1.615, 1.615], "ωB97M-V_bond_orders": [1.77, 1.77]}], "ωB97M-V_charges_e": {"V": 1.51, "F, on average": -0.57, "O, on average": -0.69}, "ωB97M-V_levels_eV": {"highest filled": -10.584, "lowest empty": 0.366}, "ωB97M-V_dipole_D": 1.93, "ωB97M-V_SMD_solvation_energy_kJ_per_mol": -233.5, "CCSD_T1_diagnostic": 0.032, "B3LYP-D4_zero_point_energy_kJ_per_mol": 27.0, "symmetry_number": 2, "searched": {"relaxations by the learned potential": 528, "constitutions ranked by DFT": 22, "forms that DFT began to relax": 12}, "other_forms": [{"form": "[VO₂F₂(H₂O)]⁻", "spin": "singlet", "shape": "trigonal bipyramidal", "donors": {"F": 2, "O": 2, "H₂O": 1}, "free_energy_above_it_with_no_outer_waters_kJ_per_mol": {"ωB97M-V": 26.5, "PBE0-D3(BJ)": 30.9, "r²SCAN-D4": 22.6, "LC-ωPBE-D3(BJ)": 32.2}}, {"form": "[VO₂F₂(H₂O)₂]⁻", "spin": "singlet", "shape": "octahedral", "donors": {"F": 2, "O": 2, "H₂O": 2}, "free_energy_above_it_with_no_outer_waters_kJ_per_mol": {"ωB97M-V": 36.0, "PBE0-D3(BJ)": 44.7, "r²SCAN-D4": 29.6, "LC-ωPBE-D3(BJ)": 46.1}}], "forms_compared_with_outer_waters": {"about": "Each is from its own search, and as DFT left it. Their free energies are by ωB97M-V and the learned potential's vibrations, and are unsure by about 10 kJ/mol. ", "forms": [{"form": "[VO₂F₂]⁻", "spin": "singlet", "shape": "tetrahedral", "donors": {"F": 2, "O": 2}, "free_energy_kJ_per_mol": 0}, {"form": "[VO₂F₂(H₂O)₂]⁻", "spin": "singlet", "shape": "octahedral", "donors": {"F": 2, "O": 2, "H₂O": 2}, "free_energy_kJ_per_mol": 29}]}, "its_clusters_with_outer_waters": [{"hydrogen_bonds_given_to_the_outer_waters": 0, "hydrogen_bonds_taken_from_them": 7, "ωB97M-V_charge_on_them_e": -0.25, "B3LYP-D4_bonds_to_the_centre_Å": {"F": [1.793, 1.799], "O": [1.613, 1.616]}, "ωB97M-V_chemical_potential_less_that_with_no_outer_waters_kJ_per_mol": 18.3}]}, {"species": "HF", "spin": "singlet", "most_positive_proton": {"on": "F", "ωB97M-V_charge_e": 0.511, "B3LYP-D4_bond_length_Å": 0.936}, "ωB97M-V_most_negative_donor's_charge_e": -0.51, "ωB97M-V_levels_eV": {"highest filled": -14.327, "lowest empty": 2.126}, "ωB97M-V_dipole_D": 2.17, "ωB97M-V_SMD_solvation_energy_kJ_per_mol": -17.9, "CCSD_T1_diagnostic": 0.01, "B3LYP-D4_zero_point_energy_kJ_per_mol": 23.4, "symmetry_number": 1, "searched": {"relaxations by the learned potential": 88, "constitutions ranked by DFT": 1, "forms that DFT began to relax": 1}, "its_clusters_with_outer_waters": [{"hydrogen_bonds_given_to_the_outer_waters": 1, "hydrogen_bonds_taken_from_them": 2, "ωB97M-V_charge_on_them_e": 0.17, "ωB97M-V_chemical_potential_less_that_with_no_outer_waters_kJ_per_mol": -12.1}, {"hydrogen_bonds_given_to_the_outer_waters": 1, "hydrogen_bonds_taken_from_them": 1, "ωB97M-V_charge_on_them_e": 0.16, "ωB97M-V_chemical_potential_less_that_with_no_outer_waters_kJ_per_mol": -9.1}, {"hydrogen_bonds_given_to_the_outer_waters": 1, "hydrogen_bonds_taken_from_them": 2, "ωB97M-V_charge_on_them_e": 0.17, "ωB97M-V_chemical_potential_less_that_with_no_outer_waters_kJ_per_mol": -8.6}]}, {"species": "[VOF₃(OH)(H₂O)]⁻", "spin": "singlet", "coordination_number": 6, "shape": "distorted octahedral", "opposite_each_other": ["F and F", "F and OH", "H₂O and O"], "bonds_to_the_centre": [{"donor": "F", "B3LYP-D4_lengths_Å": [1.843, 1.844, 1.852], "ωB97M-V_bond_orders": [0.58, 0.58, 0.57]}, {"donor": "O", "B3LYP-D4_lengths_Å": [1.578], "ωB97M-V_bond_orders": [2.04]}, {"donor": "OH", "B3LYP-D4_lengths_Å": [1.822], "ωB97M-V_bond_orders": [0.89]}, {"donor": "H₂O", "B3LYP-D4_lengths_Å": [2.544], "ωB97M-V_bond_orders": [0.09]}], "ωB97M-V_charges_e": {"V": 1.58, "F, on average": -0.6, "O": -0.47, "OH": -0.39, "H₂O": 0.07}, "most_positive_proton": {"on": "O", "ωB97M-V_charge_e": 0.419, "B3LYP-D4_bond_length_Å": 0.97}, "ωB97M-V_levels_eV": {"highest filled": -11.104, "lowest empty": -0.552}, "ωB97M-V_dipole_D": 6.41, "ωB97M-V_SMD_solvation_energy_kJ_per_mol": -279.5, "CCSD_T1_diagnostic": 0.0289, "B3LYP-D4_zero_point_energy_kJ_per_mol": 122.6, "symmetry_number": 1, "searched": {"relaxations by the learned potential": 704, "constitutions ranked by DFT": 20, "forms that DFT began to relax": 21}, "other_forms": [{"form": "[VOF₃(OH)]⁻", "spin": "singlet", "shape": "square pyramidal", "donors": {"F": 3, "O": 1, "OH": 1}, "free_energy_above_it_with_no_outer_waters_kJ_per_mol": {"ωB97M-V": -7.3, "PBE0-D3(BJ)": -11.8, "r²SCAN-D4": -4.1, "LC-ωPBE-D3(BJ)": -12.5}}], "B3LYP-D4_harmonic_wavenumbers_cm⁻¹": "100 107 144 148 159 220 256 280 321 328 330 353 405 439 472 542 554 632 735 1049 1572 3741 3768 3845", "B3LYP-D4_atoms_Å": "V 0.000 0.000 0.000; F -1.045 -1.424 0.530; F 0.493 -1.103 -1.404; F 1.575 0.885 -0.371; O -1.068 0.953 -0.664; O 0.001 0.659 1.699; O 1.707 -1.465 1.189; H 2.572 -1.379 0.758; H 0.621 0.168 2.266; H 1.478 -2.403 1.094", "forms_compared_with_outer_waters": {"about": "Each is from its own search, and as DFT left it. Their free energies are by ωB97M-V and the learned potential's vibrations, and are unsure by about 10 kJ/mol. ", "forms": [{"form": "[VOF₃(OH)(H₂O)]⁻", "spin": "singlet", "shape": "octahedral", "donors": {"F": 3, "O": 1, "OH": 1, "H₂O": 1}, "free_energy_kJ_per_mol": 0}, {"form": "[VOF₃(OH)]⁻", "spin": "singlet", "shape": "trigonal bipyramidal", "donors": {"F": 3, "O": 1, "OH": 1}, "free_energy_kJ_per_mol": 9}]}, "its_clusters_with_outer_waters": [{"hydrogen_bonds_given_to_the_outer_waters": 3, "hydrogen_bonds_taken_from_them": 7, "ωB97M-V_charge_on_them_e": -0.14, "B3LYP-D4_bonds_to_the_centre_Å": {"F": [1.845, 1.871, 1.882], "O": [1.57], "OH": [1.797], "H₂O": [2.555]}, "ωB97M-V_chemical_potential_less_that_with_no_outer_waters_kJ_per_mol": 6.5}], "the_first_cluster's_B3LYP-D4_atoms_Å": "V 0.000 0.000 0.000; F -1.315 -1.297 0.361; F 0.649 -1.286 -1.194; F 1.687 0.735 -0.125; O -0.805 0.939 -0.967; O -0.326 0.819 1.566; O 1.245 -1.597 1.559; H 2.196 -1.761 1.352; H 0.037 0.425 2.406; H 0.798 -2.468 1.480; O -3.809 -0.470 1.185; H -2.955 -0.862 0.913; H -3.540 0.245 1.812; O 3.914 0.774 1.464; H 4.085 -0.191 1.400; H 3.130 0.886 0.889; O 3.227 -1.918 -1.709; H 3.231 -2.764 -2.181; H 2.277 -1.705 -1.571; O 2.771 1.583 3.770; H 3.416 1.786 4.463; H 3.292 1.267 2.983; O 3.902 -1.951 0.914; H 4.369 -2.750 1.200; H 3.777 -2.032 -0.066; O -0.441 -3.768 1.112; H -0.899 -4.102 1.898; H -0.981 -3.011 0.807; O -4.364 0.729 -1.201; H -4.227 0.314 -0.309; H -5.319 0.684 -1.357; O 0.738 -0.254 3.836; H 1.495 0.372 3.944; H 1.039 -0.919 3.170; O -2.868 -0.797 -2.964; H -3.438 -0.268 -2.356; H -3.486 -1.366 -3.445; O -2.746 1.505 2.805; H -1.926 1.446 2.271; H -2.489 1.046 3.640; O 0.914 3.263 2.436; H 1.588 2.785 2.963; H 0.405 2.541 2.019; O -1.726 0.152 5.020; H -2.142 -0.709 5.177; H -0.844 -0.058 4.633"}], "notes_on_the_results": {"doubts": ["[VO₂F₂]⁻: CCSD's T1 diagnostic is large, at 0.032, so CCSD(T) is less sure than usual."]}, "run_times": ["a search by a learned potential (OrbMol-v2, with a cheap continuum), with single points by B3LYP-D4 in C-PCM water in PySCF, 4 runs (2 to 11 atoms): 18 to 104 s each on 8 vCPUs (AMD EPYC, Intel Xeon).", "relaxation of the likeliest forms by B3LYP-D4 in C-PCM water, in PySCF, 9 runs (2 to 10 atoms): 16 to 264 s each on 4 vCPUs (AMD EPYC, Intel Xeon).", "a search by a learned potential (OrbMol-v2, with a cheap continuum), with single points and forces by B3LYP-D4 in C-PCM water in PySCF, 2 runs (13 to 14 atoms): 141 to 159 s each on 8 vCPUs (AMD EPYC).", "relaxation of the likeliest forms by B3LYP-D4 in C-PCM water, in PySCF (11 atoms): 120 s on 8 vCPUs (AMD EPYC).", "a search by a learned potential (OrbMol-v2, with a cheap continuum and a closed-shell stand-in for the centre), with single points by B3LYP-D4 in C-PCM water in PySCF, 2 runs (10 to 11 atoms): 62 to 77 s each on 8 vCPUs (AMD EPYC, Intel Xeon).", "a search by a learned potential (OrbMol-v2, with a cheap continuum and a closed-shell stand-in for the centre), with single points and forces by B3LYP-D4 in C-PCM water in PySCF, 2 runs (13 to 14 atoms): 142 to 181 s each on 8 vCPUs (AMD EPYC).", "vibrations by B3LYP-D4 in C-PCM water, in PySCF, 7 runs (2 to 11 atoms): 5 to 327 s each on 4 vCPUs (AMD EPYC, Intel Xeon).", "def2-TZVPD single points in PySCF, in four functionals in SMD water, and in ωB97M-V also in C-PCM and a vacuum, 10 runs (2 to 11 atoms): 9 to 357 s each on 4 vCPUs (AMD EPYC).", "a search for forms with more bound waters by a learned potential (OrbMol-v2, with a cheap continuum), with single points by B3LYP-D4 in C-PCM water in PySCF, 2 runs (13 to 14 atoms): 33 to 36 s each on 8 vCPUs (AMD EPYC).", "a search of outer waters by a learned potential (OrbMol-v2, with a cheap continuum), 7 runs (38 to 47 atoms): 374 to 795 s each on 32 vCPUs (AMD EPYC, Intel Xeon).", "relaxation with outer waters by B3LYP-D4 in C-PCM water, in PySCF, 11 runs (38 to 47 atoms): 313 to 1,603 s each on 16 vCPUs (AMD EPYC, Intel Xeon).", "a search of outer waters by a learned potential (OrbMol-v2, with a cheap continuum), with a closed-shell stand-in for the centre, 4 runs (41 to 47 atoms): 754 to 1,222 s each on 32 vCPUs (AMD EPYC, Intel Xeon).", "def2-TZVPD single points in PySCF, in three functionals in SMD water, 4 runs (41 to 47 atoms): 653 to 1,407 s each on 16 vCPUs (AMD EPYC).", "vibrations with outer waters by B3LYP-D4 in C-PCM water, in PySCF, 6 runs (38 to 46 atoms): 856 to 1,542 s each on 32 vCPUs (AMD EPYC, Intel Xeon).", "def2-TZVPD single points in PySCF, in three functionals in SMD water, 3 runs (38 atoms): 551 to 857 s each on 8 vCPUs (AMD EPYC, Intel Xeon)."]}